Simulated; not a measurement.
{"formula": "Cu2CdSnTe2Se2", "space_group": "Fmm2", "property": "Seebeck coefficient against doping and temperature", "of": {"carriers": "holes"}, "method": {"name": "Boltzmann equation at a constant relaxation time, on HSE06's bands with spin–orbit coupling, as our own script fitted them to its levels and r²SCAN's", "program": "The DFT code and BoltzTraP2 26.3.1", "known_error": "In our tests on five undoped semimetals at 300 K, it had the wrong sign in two, and missed the measured coefficients by 8 to 79 μV/K, while it gave another, Fe₂VAl, a false gap of about 1 eV. In later tests with the DFT code on ScAs and WSi₂, whose bands overlap by over 1 eV, it had the right signs, and missed their small coefficients by up to 7 μV/K. In our tests on 16 doped crystals with gaps under 1 eV in r²SCAN, it missed 66 measured coefficients by 20 μV/K in the median, and nine in ten by under 70."}, "notes": ["BoltzTraP2 interpolated the bands from 201 k-points that symmetry leaves distinct, and misses further points near the edges by about 7 meV.", "The undoped values hang on the gap, and the coefficient above all on the assumption that electrons and holes have the same relaxation time. At 300 K they hold only for a perfect crystal, since a real one's defects can outnumber so few carriers.", "Each mass is that of one parabolic band with as many holes and the same conductivity or Seebeck coefficient. Those are of the holes alone, and count the undoped crystal's own among them.", "The values without an axis are for grains of all orientations side by side.", "While one sign of carrier conducts, the coefficient depends on how the relaxation time changes with energy, and not on its length. The second set of values has scattering in proportion to the density of states, which in doped crystals missed measurements by more, nearly always falling short, and sometimes had the wrong sign.", "Doping only moves the Fermi level in the static crystal's bands, which is crude at 10²¹ per cm³. Phonon drag and polarons are left out, and whether the crystal can be so doped or so heated isn't calculated.", "The remaining notes are on the crystal's structure and ground state.", "r²SCAN+rVV10 puts Cu's and Ag's filled d levels too high, so such a compound's gap is typically 0.6 to 1.1 eV too narrow, and can close."], "caution": "Some of these results are doubtful; see the notes after them.", "structure": {"cell": {"a": 8.509, "b": 8.541, "c": 11.839}, "sites": [["Cu", "8b", 0.25, 0.25, 0], ["Cd", "4a", 0, 0, 0.2267], ["Sn", "4a", 0, 0, 0.7333], ["Te", "8c", 0, 0.2505, 0.881], ["Se", "8d", 0.242, 0, 0.5982]], "relaxed_in": "r²SCAN+rVV10", "starting_structure": "a calculated one from the Open Quantum Materials Database"}, "values": {"net_doping_per_cm3": [1e+18, 1e+19, 1e+20, 1e+21], "seebeck_coefficient_microvolt_per_K": {"300 K": [372, 210, 72, 37], "600 K": [366, 316, 154, 76], "900 K": [-62, 303, 222, 110]}, "seebeck_coefficient_with_scattering_by_density_of_states_microvolt_per_K": {"300 K": [222, 72, 26, 4], "600 K": [86, 185, 64, 15], "900 K": [-209, 53, 103, 27]}, "seebeck_coefficient_by_axis_microvolt_per_K": {"a": {"300 K": [382, 214, 65, 38], "600 K": [410, 312, 146, 81], "900 K": [30, 327, 217, 113]}, "b": {"300 K": [346, 197, 82, 41], "600 K": [244, 322, 173, 84], "900 K": [-197, 240, 244, 122]}, "c": {"300 K": [366, 209, 81, 31], "600 K": [357, 321, 158, 64], "900 K": [-75, 296, 218, 94]}}, "conductivity_over_relaxation_time_1e18_per_ohm_m_s": {"300 K": [0.092, 0.78, 6.0, 40], "600 K": [0.077, 0.62, 5.2, 38], "900 K": [0.37, 0.6, 4.7, 37]}, "conductivity_over_relaxation_time_by_axis_1e18_per_ohm_m_s": {"a": {"300 K": [0.15, 1.3, 10, 61], "600 K": [0.12, 1.0, 8.6, 60], "900 K": [0.48, 0.95, 7.6, 58]}, "b": {"300 K": [0.044, 0.33, 2.5, 23], "600 K": [0.039, 0.27, 2.3, 22], "900 K": [0.29, 0.31, 2.3, 22]}, "c": {"300 K": [0.08, 0.66, 5.4, 35], "600 K": [0.069, 0.55, 4.8, 33], "900 K": [0.35, 0.54, 4.3, 31]}}, "undoped_seebeck_coefficient_microvolt_per_K": {"300 K": -294, "600 K": -184, "900 K": -135}, "undoped_seebeck_coefficient_with_scattering_by_density_of_states_microvolt_per_K": {"300 K": -508, "600 K": -297, "900 K": -222}, "undoped_seebeck_coefficient_by_axis_microvolt_per_K": {"a": {"300 K": -106, "600 K": -69, "900 K": -53}, "b": {"300 K": -518, "600 K": -334, "900 K": -245}, "c": {"300 K": -347, "600 K": -205, "900 K": -146}}, "undoped_conductivity_over_relaxation_time_1e18_per_ohm_m_s": {"300 K": 0.00035, "600 K": 0.056, "900 K": 0.4}, "undoped_conductivity_over_relaxation_time_by_axis_1e18_per_ohm_m_s": {"a": {"300 K": 0.00043, "600 K": 0.069, "900 K": 0.49}, "b": {"300 K": 0.00028, "600 K": 0.045, "900 K": 0.33}, "c": {"300 K": 0.00034, "600 K": 0.053, "900 K": 0.38}}, "undoped_carriers_of_each_sign_per_cm3": {"300 K": 1100000000000000.0, "600 K": 2.5e+17, "900 K": 2.2e+18}, "fermi_level_below_the_valence_band_top_eV": {"300 K": [-0.04, 0.03, 0.14, 0.41], "600 K": [-0.16, -0.04, 0.12, 0.39], "900 K": [-0.23, -0.13, 0.07, 0.37]}, "conductivity_mass_in_electron_masses": {"300 K": [0.31, 0.36, 0.47, 0.71], "600 K": [0.44, 0.45, 0.54, 0.73], "900 K": [0.54, 0.55, 0.6, 0.77]}, "seebeck_mass_in_electron_masses": {"300 K": [0.39, 0.49, 0.54, 1.2], "600 K": [0.57, 0.59, 0.68, 1.3], "900 K": [0.74, 0.74, 0.84, 1.3]}, "highest_power_factor_over_relaxation_time_1e10_W_per_m_K2_s": {"300 K": 6.3, "600 K": 22, "900 K": 44}, "doping_at_that_power_factor_per_cm3": {"300 K": 5e+20, "600 K": 1e+21, "900 K": 1e+21}, "seebeck_coefficient_at_that_power_factor_microvolt_per_K": {"300 K": 54, "600 K": 76, "900 K": 110}, "with_a_coefficient_of_at_least_100_microvolt_per_K": {"highest_power_factor_over_relaxation_time_1e10_W_per_m_K2_s": {"300 K": 4.5, "600 K": 19}, "doping_at_that_power_factor_per_cm3": {"300 K": 4e+19, "600 K": 5e+20}, "seebeck_coefficient_at_that_power_factor_microvolt_per_K": {"300 K": 134, "600 K": 101}}, "gap_of_these_bands_eV": 0.39}, "ground_state": {"method": "r²SCAN+rVV10", "program": "dft", "energy_above_hull_meV_per_atom": 32, "magnetic_order": "none"}, "notes_on_the_results": {"notes": ["The bands are r²SCAN's, corrected by a fit to HSE06's own levels at 61 k-points. Near the edges the fit misses a point that is left out of it by about 22 meV, on average.", "The bands have a gap of 0.39 eV, against an overlap of 0.05 eV in r²SCAN with spin–orbit coupling. HSE06 was made self-consistent on a thin k-mesh, which can widen a narrow gap by about 0.05 eV.", "Within 0.3 eV of their top, the valence bands have maxima at a point near k = (0, 0, 0.06) (2 valleys, in one spin–orbit branch), at a point near k = (0.01, 0.01, 0.04) (one valley, in one spin–orbit branch) and at Γ (one valley, 0.13 eV lower). Here k is in the reciprocal axes of the conventional cell. Near the valence band's top the fit misses one of HSE06's own levels by 29 meV, so a valley there may be only the fit's, and the holes' masses and coefficients may be well off. Valleys with a barrier of under 15 meV between them count as one. Where the coupling parts the spins, a valley that is named for a point may lie beside it.", "If the real crystal has a gap, even HSE06 may leave it too narrow or closed, since the structure was relaxed without one, which can move the bonds that set it.", "The undoped crystal's own electrons and holes change the coefficient by 10 μV/K or more up to 10¹⁸ per cm³ at 600 K and up to 10¹⁹ at 900 K, and the second set's often at heavier doping and lower temperature too. Those values, of which some even have their sign reversed, hang on the gap, and on giving electrons and holes the same relaxation time.", "The highest power factor is sought among the dopings of 10¹⁷ to 10²¹ per cm³ that give the coefficient the carriers' own sign, and leave the Fermi level within 0.5 eV of the gap. At 600 and 900 K it is still rising at one of those limits. At 300 and 600 K its coefficient is under 100 μV/K in size, so the carriers' own conduction of heat would leave a poor thermoelectric."]}, "run_times": {"this_property": ["r²SCAN single point, 2 runs (8 atoms): 23 s (4×4×4 k-mesh) and 77 s (432 k-points) on 4 vCPUs (AMD EPYC).", "r²SCAN single point with band energies, 2 runs (8 atoms, 200 k-points): 20 s (bands at 194 k-points) and 41 s (bands at 552 k-points) on 16 vCPUs (AMD EPYC).", "r²SCAN single point with band energies (8 atoms, 200 k-points, bands at 15 k-points): 30 s on 4 vCPUs (AMD EPYC).", "r²SCAN+SOC single point with band energies, 7 runs (8 atoms, 245 k-points): from 33 s (bands at 7 k-points) to 71 s (bands at 112 k-points) on 16 vCPUs (AMD EPYC), summing to 5.9 min.", "Gaussian-process model of a hybrid's correction to the bands, 5 runs: 1 to 2 s each on 4 vCPUs (AMD EPYC), summing to 7 s.", "HSE06+SOC single point with band energies, 4 runs (8 atoms, 16 k-points, light settings): from 4.0 min (bands at 12 k-points) to 5.1 min (bands at 18 k-points) on 16 vCPUs (AMD EPYC), summing to 17 min.", "BoltzTraP2, band interpolation and Boltzmann transport (8 atoms, 8 bands, 201 irreducible k-points): 11 s on 4 vCPUs (AMD EPYC).", "BoltzTraP2, band interpolation and search for valleys (8 atoms, 8 bands, 201 irreducible k-points): 11 s on 4 vCPUs (AMD EPYC).", "Together these used 6.6 vCPU-hours."]}}